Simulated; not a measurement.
{"formula": "Sr3Ag7In2", "space_group": "R-3m", "property": "plasma frequency and Fermi velocity", "method": {"name": "r²SCAN", "program": "The DFT code and BoltzTraP2 26.3.1", "known_error": "In our tests on 28 metals, its plasma frequencies missed the measured ones by 13% in the median and were mostly too high, most of all in the magnets Fe and FeSn, at 1.7 and 2.6 times the measured."}, "notes": ["BoltzTraP2 interpolated the bands from 564 irreducible k-points. The sums over the Fermi surface are at 300 K, without spin–orbit coupling. The plasma frequency is Drude's, unscreened. All electrons are taken to have one mean free path λ, which isn't calculated. Correlations that make electrons heavier are left out."], "structure": {"cell": {"a": 5.911, "c": 28.219}, "sites": [["Sr", "3a", 0, 0, 0], ["Sr", "6c", 0, 0, 0.1422], ["Ag", "3b", 0, 0, 0.5], ["Ag", "18h", 0.167, 0.833, 0.2494], ["In", "6c", 0, 0, 0.3318]], "relaxed_in": "r²SCAN", "starting_structure": "a calculated one from the Alexandria database"}, "values": {"plasma_frequency_eV": 3.38, "rms_fermi_velocity_1e5_m_per_s": 4.44, "resistivity_times_mean_free_path_1e-16_ohm_m2": 22.2, "lowest_plasma_frequency_eV": 3.3, "highest_plasma_frequency_eV": 3.53, "resistivity_times_mean_free_path_along_best_axis_1e-16_ohm_m2": 21.7, "resistivity_times_mean_free_path_along_worst_axis_1e-16_ohm_m2": 22.4}, "ground_state": {"method": "r²SCAN", "program": "dft", "energy_above_hull_meV_per_atom": 82, "magnetic_order": "none"}, "notes_on_the_results": {"notes": ["The plasma frequency is 3.30 eV in the ab plane and 3.53 along c, with a root mean square of 3.38. On their own k-mesh, these sums have 0.53 states per eV and atom at the Fermi level.", "The resistivity times λ is 22.4 × 10⁻¹⁶ Ω m² in the ab plane and 21.7 along c, with a harmonic mean of 22.2."]}, "run_times": {"this_property": ["r²SCAN single point with band energies (12 atoms, 196 k-points, bands at 35 k-points): 21 s on 4 vCPUs (AMD EPYC).", "r²SCAN single point with band energies, 6 runs (12 atoms, 196 k-points): from 14 s (bands at 98 k-points) to 33 s (bands at 564 k-points) on 16 vCPUs, summing to 2.3 min.", "BoltzTraP2, band interpolation and Boltzmann transport, 4 runs (12 atoms, 7 bands): from 3 s (35 irreducible k-points) to 7 s (564 irreducible k-points) on 4 vCPUs (AMD EPYC), summing to 22 s.", "Together these used 40 vCPU-minutes."]}}